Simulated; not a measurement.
{"series": "Ions by the loss of F from WFₙCl3, in the gas", "what_changes": "the number of F ligands, n", "about": "These values are gathered from the members' own records, and the series may have further members that aren't given here. A pair of members is compared in the methods that have both. The methods disagree on it if two put it in opposite orders, each by more than any stated margin, and it's otherwise too close to tell if one is within that margin. Signs are counted likewise. A percentage is null where the mean size is within the margin. Agreement between methods doesn't show that they're right.", "quantities": [{"quantity": "the threshold at 0 K of dissociative attachment, with the electron on what is lost, in eV", "methods_and_checks": ["A threshold is the least energy that an electron has to bring for the parts at rest, with no barrier or resonance calculated, and a negative one means that the step gives out energy. Single points in PySCF, in a triple-zeta basis with diffuse functions (quadruple zeta for CCSD(T)), on ωB97X-D3(BJ) structures, with a shared spin–orbit shift and, unless the value is vertical, zero-point energy. A member may never have been made. Each ion has the lowest form that any start reached. Other isomers weren't searched for, and may lie lower. Thresholds of attachment aren't checked against measurements."], "members": [{"member": "e⁻ + WFCl3 → WCl3 + F⁻", "ωB97M-V": 1.74, "PBE0-D3(BJ)": 1.77, "r²SCAN-D4": 1.96, "B2GP-PLYP-D3(BJ)": 1.75, "CCSD(T)": 1.66}, {"member": "e⁻ + WF2Cl3 → WFCl3 + F⁻", "ωB97M-V": 1.18, "PBE0-D3(BJ)": 1.28, "r²SCAN-D4": 1.52, "B2GP-PLYP-D3(BJ)": 1.26, "CCSD(T)": 1.22}, {"member": "e⁻ + WF3Cl3 → WF2Cl3 + F⁻", "ωB97M-V": 0.59, "PBE0-D3(BJ)": 0.8, "r²SCAN-D4": 1.18, "B2GP-PLYP-D3(BJ)": 0.81, "CCSD(T)": 0.71}], "agreement": {"margin": 0.05, "all methods": {"on_each_member's_sign": {"agree": 3, "disagree": 0}, "on_each_pair's_order": {"agree": 3, "disagree": 0}}, "PBE0-D3(BJ) against ωB97M-V": {"on_each_member's_sign": {"agree": 3, "disagree": 0}, "on_each_pair's_order": {"agree": 3, "disagree": 0}, "mean_difference": 0.113, "mean_absolute_difference_as_percent_of_the_mean_size": 9.7, "mean_absolute_difference_in_changes_between_members_as_percent_of_their_mean_size": 15.7}, "r²SCAN-D4 against ωB97M-V": {"on_each_member's_sign": {"agree": 3, "disagree": 0}, "on_each_pair's_order": {"agree": 3, "disagree": 0}, "mean_difference": 0.383, "mean_absolute_difference_as_percent_of_the_mean_size": 32.8, "mean_absolute_difference_in_changes_between_members_as_percent_of_their_mean_size": 32.2}, "B2GP-PLYP-D3(BJ) against ωB97M-V": {"on_each_member's_sign": {"agree": 3, "disagree": 0}, "on_each_pair's_order": {"agree": 3, "disagree": 0}, "mean_difference": 0.103, "mean_absolute_difference_as_percent_of_the_mean_size": 8.8, "mean_absolute_difference_in_changes_between_members_as_percent_of_their_mean_size": 18.3}, "CCSD(T) against ωB97M-V": {"on_each_member's_sign": {"agree": 3, "disagree": 0}, "on_each_pair's_order": {"agree": 3, "disagree": 0}, "mean_difference": 0.0267, "mean_absolute_difference_as_percent_of_the_mean_size": 6.8, "mean_absolute_difference_in_changes_between_members_as_percent_of_their_mean_size": 17.4}}}, {"quantity": "the threshold at 0 K of dissociative ionisation, in eV", "methods_and_checks": ["A threshold is the least energy that an electron has to bring for the parts at rest, with no barrier or resonance calculated, and a negative one means that the step gives out energy. Single points in PySCF, in a triple-zeta basis with diffuse functions (quadruple zeta for CCSD(T)), on ωB97X-D3(BJ) structures, with a shared spin–orbit shift and, unless the value is vertical, zero-point energy. A member may never have been made. Each ion has the lowest form that any start reached. Other isomers weren't searched for, and may lie lower. The check that follows covers only the members that are marked as within it. On 16 measured thresholds of dissociative ionisation (of halomethanes, three hydrides and three carbonyls), ωB97M-V is off by a mean of 0.25 eV (2.1%), which passes the limit of 3% that was set beforehand, as do its trends."], "members": [{"member": "e⁻ + WFCl3 → WCl3⁺ + F + 2 e⁻", "note": "The singlet of WCl3⁺ lies too close to its triplet to be sure of its spin.", "ωB97M-V": 13.39, "PBE0-D3(BJ)": 13.21, "r²SCAN-D4": 13.32, "B2GP-PLYP-D3(BJ)": 13.24, "CCSD(T)": 13.26}, {"member": "e⁻ + WF2Cl3 → WFCl3⁺ + F + 2 e⁻", "ωB97M-V": 12.83, "PBE0-D3(BJ)": 12.67, "r²SCAN-D4": 12.81, "B2GP-PLYP-D3(BJ)": 12.69, "CCSD(T)": 12.78}, {"member": "e⁻ + WF3Cl3 → WF2Cl3⁺ + F + 2 e⁻", "ωB97M-V": 12.74, "PBE0-D3(BJ)": 12.64, "r²SCAN-D4": 12.83, "B2GP-PLYP-D3(BJ)": 12.67, "CCSD(T)": 12.73}], "agreement": {"margin": 0.05, "all methods": {"on_each_member's_sign": {"agree": 3, "disagree": 0}, "on_each_pair's_order": {"agree": 2, "disagree": 0, "too_close_to_tell": 1}}, "PBE0-D3(BJ) against ωB97M-V": {"on_each_member's_sign": {"agree": 3, "disagree": 0}, "on_each_pair's_order": {"agree": 2, "disagree": 0, "too_close_to_tell": 1}, "mean_difference": -0.147, "mean_absolute_difference_as_percent_of_the_mean_size": 1.1, "mean_absolute_difference_in_changes_between_members_as_percent_of_their_mean_size": 12.3}, "r²SCAN-D4 against ωB97M-V": {"on_each_member's_sign": {"agree": 3, "disagree": 0}, "on_each_pair's_order": {"agree": 2, "disagree": 0, "too_close_to_tell": 1}, "mean_difference": 0.0, "mean_absolute_difference_as_percent_of_the_mean_size": 0.5, "mean_absolute_difference_in_changes_between_members_as_percent_of_their_mean_size": 24.6}, "B2GP-PLYP-D3(BJ) against ωB97M-V": {"on_each_member's_sign": {"agree": 3, "disagree": 0}, "on_each_pair's_order": {"agree": 2, "disagree": 0, "too_close_to_tell": 1}, "mean_difference": -0.12, "mean_absolute_difference_as_percent_of_the_mean_size": 0.9, "mean_absolute_difference_in_changes_between_members_as_percent_of_their_mean_size": 12.3}, "CCSD(T) against ωB97M-V": {"on_each_member's_sign": {"agree": 3, "disagree": 0}, "on_each_pair's_order": {"agree": 2, "disagree": 0, "too_close_to_tell": 1}, "mean_difference": -0.0633, "mean_absolute_difference_as_percent_of_the_mean_size": 0.5, "mean_absolute_difference_in_changes_between_members_as_percent_of_their_mean_size": 18.5}}}, {"quantity": "the threshold at 0 K of dissociative attachment, with the electron on what remains, in eV", "methods_and_checks": ["A threshold is the least energy that an electron has to bring for the parts at rest, with no barrier or resonance calculated, and a negative one means that the step gives out energy. Single points in PySCF, in a triple-zeta basis with diffuse functions (quadruple zeta for CCSD(T)), on ωB97X-D3(BJ) structures, with a shared spin–orbit shift and, unless the value is vertical, zero-point energy. A member may never have been made. Each ion has the lowest form that any start reached. Other isomers weren't searched for, and may lie lower. Thresholds of attachment aren't checked against measurements."], "members": [{"member": "e⁻ + WFCl3 → WCl3⁻ + F", "ωB97M-V": 3.23, "PBE0-D3(BJ)": 3.2, "r²SCAN-D4": 3.52, "B2GP-PLYP-D3(BJ)": 3.36, "CCSD(T)": 3.15}, {"member": "e⁻ + WF2Cl3 → WFCl3⁻ + F", "ωB97M-V": 2.21, "PBE0-D3(BJ)": 2.31, "r²SCAN-D4": 2.72, "B2GP-PLYP-D3(BJ)": 2.44, "CCSD(T)": 2.23}, {"member": "e⁻ + WF3Cl3 → WF2Cl3⁻ + F", "note": "CCSD(T) is unsure, since its triples move it by 0.79 eV for this value.", "ωB97M-V": 0.73, "PBE0-D3(BJ)": 1.07, "r²SCAN-D4": 1.72, "B2GP-PLYP-D3(BJ)": 1.19, "CCSD(T)": 0.93}], "agreement": {"margin": 0.05, "all methods": {"on_each_member's_sign": {"agree": 3, "disagree": 0}, "on_each_pair's_order": {"agree": 3, "disagree": 0}}, "PBE0-D3(BJ) against ωB97M-V": {"on_each_member's_sign": {"agree": 3, "disagree": 0}, "on_each_pair's_order": {"agree": 3, "disagree": 0}, "mean_difference": 0.137, "mean_absolute_difference_as_percent_of_the_mean_size": 7.6, "mean_absolute_difference_in_changes_between_members_as_percent_of_their_mean_size": 14.8}, "r²SCAN-D4 against ωB97M-V": {"on_each_member's_sign": {"agree": 3, "disagree": 0}, "on_each_pair's_order": {"agree": 3, "disagree": 0}, "mean_difference": 0.597, "mean_absolute_difference_as_percent_of_the_mean_size": 29.0, "mean_absolute_difference_in_changes_between_members_as_percent_of_their_mean_size": 28.0}, "B2GP-PLYP-D3(BJ) against ωB97M-V": {"on_each_member's_sign": {"agree": 3, "disagree": 0}, "on_each_pair's_order": {"agree": 3, "disagree": 0}, "mean_difference": 0.273, "mean_absolute_difference_as_percent_of_the_mean_size": 13.3, "mean_absolute_difference_in_changes_between_members_as_percent_of_their_mean_size": 13.2}, "CCSD(T) against ωB97M-V": {"on_each_member's_sign": {"agree": 3, "disagree": 0}, "on_each_pair's_order": {"agree": 3, "disagree": 0}, "mean_difference": 0.0467, "mean_absolute_difference_as_percent_of_the_mean_size": 4.9, "mean_absolute_difference_in_changes_between_members_as_percent_of_their_mean_size": 11.2}}}]}